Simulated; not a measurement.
{"formula": "CaGa2O4", "space_group": "Ama2", "property": "orbital make-up of the electronic states", "method": {"name": "r²SCAN, with Löwdin's projections of the states", "program": "our DFT code", "known_error": "In our tests on 61 crystals, our DFT code and VASP agreed within 0.05 eV on a centre and 1 point on a share nine times in ten, but another choice of orbitals often changes a share by 10 to 60% of itself, and typically moves a centre by 0.1 eV, or by 0.3 for an early metal's d and 0.7 for a metal's p."}, "notes": ["Our DFT code projects the states on free atoms' orbitals, made orthogonal by Löwdin's method, and our own script averages over energy, so counts and shares are approximate.", "A shell's centre is the mean energy of the middle 80% of its filled states, over all its element's atoms, and its marks are the means around their 10% and 90% points. Its count includes its share of the bonds, so a formally empty shell has one too.", "What a shell has below the lowest energy that is counted, as in the 2s bands of N, O and F, is left out, so its count can be short.", "Energies are from the valence-band top, and states are counted down to −12 eV, or −17 for Ga 4s. A shell may have gaps between its marks, so its centre is a mean and needn't be a level. Weight in a distant band can pull a mark far out, and the centre too.", "The shares of the highest filled and the lowest empty state are means over any states that are degenerate with them. Those within 0.3 eV can differ, since a flatter band nearby can outweigh that state.", "The empty d shell of Ca is projected on for the shares, and not for the counts.", "The d shell of Ca is wide enough to take in part of the neighbours' states, so its weight in the filled states can be too high.", "The remaining notes are on the crystal's structure and ground state.", "The gap in r²SCAN is typically 20 to 30% too narrow, by our tests."], "caution": "Some of these results are doubtful; see the notes after them.", "values": {"filled_shells": {"Ga 4s": {"electrons_per_atom": 0.5, "centre_eV": -5.31, "lower_mark_eV": -6.7, "upper_mark_eV": -3.6}, "Ga 4p": {"electrons_per_atom": 0.8, "centre_eV": -3.08, "lower_mark_eV": -4.8, "upper_mark_eV": -1.7}, "O 2p": {"electrons_per_atom": 5.1, "centre_eV": -2.01, "lower_mark_eV": -4.7, "upper_mark_eV": -0.6}}, "shares_within_0.3_eV_of_the_valence_band_top_percent": {"O 2p": 96, "Ga 4p": 1, "the rest": 3}, "shares_within_0.3_eV_of_the_conduction_band_bottom_percent": {"Ga 4s": 22, "O 2p": 10, "Ga 4p": 3, "Ca 3d": 1, "the rest": 64}, "shares_of_the_highest_filled_state_percent": {"O 2p": 97, "the rest": 2}, "shares_of_the_lowest_empty_state_percent": {"Ga 4s": 22, "O 2p": 7, "Ga 4p": 1, "Ca 3d": 1, "the rest": 69}}, "structure": {"cell": {"a": 8.401, "b": 8.631, "c": 5.279}, "sites": [["Ca", "4b", 0.25, 0.0184, 0], ["Ga", "8c", 0.0525, 0.1807, 0.4501], ["O", "4a", 0, 0, 0.2836], ["O", "4b", 0.25, 0.2362, 0.323], ["O", "8c", 0.0662, 0.1675, 0.7941]], "relaxed_in": "r²SCAN", "starting_structure": "a calculated one from the Open Quantum Materials Database"}, "ground_state": {"method": "r²SCAN", "program": "our DFT code", "energy_above_hull_meV_per_atom": 53, "magnetic_order": "none"}, "notes_on_the_results": {"notes": ["The rest of the states lies in shells that aren't named, such as most elements' outer s, or in no orbital, as between the atoms. At the conduction-band bottom it is so large that the named shells are a poor description. Most metals' empty p shells aren't projected on, so their neighbours' counts and shares take in part of that weight.", "The remaining notes are on the crystal's structure and ground state.", "The crystal lies 53 meV per atom above another structure of this formula, a measured one (COD 2002270) in space group Pna2_1."]}, "run_times": {"this_property": ["Our DFT code, r²SCAN single point with density of states, 2 runs (14 atoms, 108 k-points, 1,008-point k-mesh for the density of states): 27 to 31 s each on 16 vCPUs (AMD EPYC).", "Of these, the runs added for the analysis of the shells (methods run: r²SCAN) used 7.2 vCPU-minutes.", "Of these, the runs added for the analysis of the band edges (methods run: r²SCAN) used 8.3 vCPU-minutes.", "A calculation may also rest on runs that weren't added for it."]}}